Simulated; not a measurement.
{"formula": "Co3CuGa4", "space_group": "P4/mmm", "property": "altermagnetism and spin splitting", "method": {"name": "r²SCAN", "program": "dft", "known_error": "Its classing of a given order agreed with a second analysis for all 137 antiferromagnets in our tests, so it is as sure as the calculated order and structure."}, "notes": ["The remaining notes are on the crystal's structure and ground state.", "r²SCAN puts the magnetic metals Cr, Fe and Co too low in energy beside many of their compounds, so one that has been made can seem unstable, most of all where that element is among its competing phases.", "r²SCAN can give a metal moments that are too large, or that the real one lacks, and can choose the wrong order."], "structure": {"cell": {"a": 2.874, "c": 11.645}, "sites": [["Co", "1a", 0, 0, 0], ["Co", "2g", 0, 0, 0.2437], ["Cu", "1b", 0, 0, 0.5], ["Ga", "2h", 0.5, 0.5, 0.1217], ["Ga", "2h", 0.5, 0.5, 0.3632]], "relaxed_in": "r²SCAN", "starting_structure": "a calculated one from the Alexandria database"}, "values": {"is_altermagnet": false, "largest_spin_moment_within_a_sphere_μB": 0.81}, "ground_state": {"method": "r²SCAN", "program": "dft", "energy_above_hull_meV_per_atom": 43, "magnetic_order": "antiferromagnetic"}, "notes_on_the_results": {"notes": ["In the calculated order, spins are opposed in all of the Co1–Co2 pairs at 2.84 Å and in none of the Co1–Co1 pairs at 2.87 Å. An element's sites are numbered as they come in the structure. The real crystal's pattern can be another.", "It isn't an altermagnet, since a translation takes one spin's atoms to the other's, which makes the two spins' bands the same at every k-point. None of the orders that were searched is one."]}}